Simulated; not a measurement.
{"step": "CH3NCH* → CH3N* + CH*", "face": "CoSi₂(111)", "about": "Part of a network of reactions for the thermal atomic layer deposition of CoSi2 on itself. The slab was cut from the crystal at rev-vdW-DF2's lattice (a = 5.349 Å), and is 10.7 Å thick, with its lowest 50% of atoms held and Si outermost. In rev-vdW-DF2 it had the lowest surface energy of 18 endings of 9 low-index faces that aren't polar, each in its smallest cell, at chemical potentials midway between those of the film's equilibria with its two neighbouring solids. In rev-vdW-DF2's tests of this slab with Cl, CO and an adatom, a finer k-mesh than the energies' moved an energy of adsorption by up to 0.02 eV (1.6%), a wider cell (where the site was the same) by 0.01 eV (1.2%), and more held layers by 0.09 eV (7.5%), where the percentages are of those energies' mean size.", "method": "Plane-wave PAW DFT in our DFT code. rev-vdW-DF2 made the structures and vibrations, from starts that learned potentials proposed, and r²SCAN+rVV10, optB88-vdW and RPBE are single points on those structures. optB88-vdW is close kin to rev-vdW-DF2, so their agreement shows little, and RPBE has no dispersion, so it binds large fragments too weakly. A star marks what is adsorbed. Each fragment is alone in its cell on a clean face, where a film that grows is crowded and rough. Energies are electronic, with no zero-point energy unless they say so. The slab is Co36Si72, with its lowest 54 atoms held, in a cell of 1.12 nm² by 27.5 Å, with a dipole correction. Its k-mesh is 2×2 shifted for structures and 3×3 shifted for energies, which are extrapolated from a Gaussian smearing of 0.2 eV. Each energy had a search for lower electronic states. rev-vdW-DF2's also tested for a magnet, and the other methods have spin only where it found one. Wavenumbers are with the slab held still, so by the reduced mass the stretch of a bond to one of its atoms is too low, by up to about half where that atom is much the lighter. Reactants and products are each at their lowest found, and apart, from runs that aren't among those timed here. Atoms count as bonded within 1.22 times the sum of their covalent radii plus 0.1 Å, and hollows of different stacking aren't told apart.", "search": "The learned potential PET-MAD began 18 scans and 40 guesses with the bonds half made, and refined the lowest, which it also tried at 24 other places. Another learned potential climbed from 32 copies of the lowest tops. DFT tried 2 of the lowest paths, and a lower one may exist. Moves between sites and conformers are taken to be faster than the step. One calculator jumped between all these structures, which is the likely cause of any warning on its trajectory's energy.", "known_errors": ["Against 15 barriers of small molecules on Ru, Rh, Ir and NiAl, derived from measurements (three are those of functionals that match molecular beams, one of them RPBE), the mean absolute error was 0.41 eV (46% of the mean size) in rev-vdW-DF2, 0.50 (55%) in r²SCAN+rVV10, 0.35 (39%) in optB88-vdW and 0.16 (18%) in RPBE. On average rev-vdW-DF2 put the 7 from the gas 0.56 eV (77%) too low, the 5 splittings on the surface 0.29 eV (31%) too low and the 3 recombinations 0.28 eV (22%) too high. In rev-vdW-DF2, 29 differences between them of over 0.2 eV (0.87 on average) were 58% off, and 86% had the right sign. So rev-vdW-DF2 missed our pass mark (0.2 eV and 25%, with differences under 50% off and 85% right in sign). RPBE met it. Trends between faces are barely tested. No measured case had a halogen, a precursor or a large ligand, or was on Mo or a silicide.", "A random 162 steps were searched again on PET-MAD alone, about three times as hard and from another seed. In rev-vdW-DF2 its top was over 0.1 eV lower (about 14% of a typical barrier) in 24, and that much higher in 11. Only 10 of the lower ones were converged saddles that lead to the products, and those were at most 0.5 eV lower.", "As a test of the program alone, VASP made r²SCAN+rVV10 single points on the same structures for 1099 steps of smaller fragments without spin. Its barriers differed from our DFT code's by a mean 0.004 eV (0.6% of their mean size), and by at most 0.03."], "outcome": "The top is a saddle that was converged on DFT's forces, with a negative curvature along its mode. DFT relaxations from its two sides gave the structures before and after it. Those could stop at 0.05 eV/Å, so either may be a shelf and no true minimum.", "top_above_the_reactants_eV": {"rev-vdW-DF2": 1.47, "r²SCAN+rVV10": 1.58, "optB88-vdW": 1.43, "RPBE": 1.59, "range": "0.16 eV, 11% of their mean size (0.15 eV without RPBE)"}, "reaction_energy_eV": {"rev-vdW-DF2": 1.09, "r²SCAN+rVV10": 1.06, "optB88-vdW": 1.1, "RPBE": 1.26, "range": "0.20 eV, 18% of their mean size (0.04 eV without RPBE)", "signs": "agree"}, "rates": {"about": "By transition-state theory, at kT/h over the highest in free energy of the top and the two sides, with no tunnelling, diffusion or count of equivalent paths. Where two fragments meet, a constant is per site, and is to be multiplied by both coverages. The adsorbate's atoms vibrate harmonically on a rigid slab, with imaginary modes and those under 50 cm⁻¹ raised to that, which understates the entropy of what is loosely bound.", "°C": [200, 300, 400], "forward": {"rev-vdW-DF2_zero_point_change_to_the_top_eV": -0.09, "rev-vdW-DF2_prefactor_over_the_top_at_300_°C_per_s": "2.7e+12", "log10_rate_constant_per_s": {"rev-vdW-DF2": [-2.3, 0.3, 2.2], "r²SCAN+rVV10": [-3.5, -0.7, 1.3], "optB88-vdW": [-1.9, 0.7, 2.5], "RPBE": [-3.6, -0.8, 1.2], "range": [1.7, 1.5, 1.3], "range_without_RPBE": [1.6, 1.4, 1.2]}}, "backward": {"rev-vdW-DF2_zero_point_change_to_the_top_eV": -0.03, "rev-vdW-DF2_prefactor_over_the_top_at_300_°C_per_s": "2.4e+12", "log10_rate_constant_per_s": {"rev-vdW-DF2": [8.6, 9.3, 9.8], "r²SCAN+rVV10": [7.0, 8.0, 8.7], "optB88-vdW": [9.1, 9.7, 10.1], "RPBE": [9.1, 9.7, 10.1], "range": [2.1, 1.7, 1.4], "range_without_RPBE": [2.1, 1.7, 1.4]}}}, "in_rev-vdW-DF2": {"apart": {"CH3NCH*": "C to 1 Co; N to 1 Si", "CH3N*": "N to 1 Co and 1 Si", "CH*": "C to 2 Co and 2 Si"}, "along_the_path": {"before": {"eV_against_the_top_on_the_structures_mesh": -1.48, "parting_C1–N3_Å": 1.32, "bonded": "C to 1 Co; N to 1 Si"}, "top": {"eV_against_the_top_on_the_structures_mesh": 0.0, "parting_C1–N3_Å": 2.32, "bonded": "C to 1 Co and 2 Si; N to 1 Co and 1 Si"}, "after": {"eV_against_the_top_on_the_structures_mesh": -0.1, "parting_C1–N3_Å": 3.03, "bonded": "C to 1 Co and 1 Si; N to 1 Co and 1 Si"}}, "at_the_top": {"bonds_to_the_slab_Å": {"C1–Co(s)": [1.86], "C1–Si(s)": [1.87, 2.42], "N3–Si(s)": [1.72], "N3–Co(s)": [1.98]}, "own_bonds_Å": {"C1–H2": 1.09, "N3–C4": 1.45, "C4–H5": 1.1, "C4–H6": 1.1, "C4–H7": 1.11}, "bader_charge_e": -1.85, "bader_charges_e": {"C1": -0.94, "H2": 0.07, "N3": -1.39, "C4": 0.36, "H5": 0.01, "H6": 0.01, "H7": 0.02}, "work_function_eV": {"clean": 5.15, "with_it": 4.6}, "d_band_centre_of_the_bonded_atoms_when_clean_eV": -1.26, "largest_move_of_a_slab_atom_Å": 0.23, "wavenumbers_cm-1": "165i 117 164 194 266 341 435 526 621 712 847 1057 1081 1141 1384 1417 1426 2882 2935 2968 3063", "structure_Å": "C1 0.00 0.00 1.06; H2 -0.07 -0.33 2.10; N3 2.20 -0.74 1.16; C4 2.73 -0.90 2.49; H5 3.33 -0.02 2.78; H6 1.91 -1.01 3.22; H7 3.38 -1.79 2.57; Co(s) -0.47 -0.66 -0.62; Si(s) 1.33 -1.77 0.09; Si(s) -0.36 1.63 0.21; Co(s) 3.27 -0.50 -0.49"}}, "run_times": ["a search for a fragment's poses with the learned potential PET-MAD (115 atoms): 740 s on 16 vCPUs (AMD EPYC).", "a search for a step's saddles with the learned potential PET-MAD (115 atoms): 2,132 s on 16 vCPUs (AMD EPYC).", "rev-vdW-DF2 search for a saddle and its ends in our DFT code, with the learned potential PET-MAD choosing the steps (115 atoms): 940 s on 16 vCPUs (AMD EPYC).", "rev-vdW-DF2 relaxation of a slab in our DFT code (108 atoms): 32 s on 16 vCPUs (AMD EPYC).", "rev-vdW-DF2 single point on a slab in our DFT code, with a search for lower electronic states, 3 runs (108 to 115 atoms): 19 to 499 s each on 16 vCPUs (AMD EPYC).", "r²SCAN+rVV10 single point on a slab in our DFT code, with a search for lower electronic states, 2 runs (108 to 115 atoms): 115 to 319 s each on 16 vCPUs (AMD EPYC).", "optB88-vdW single point on a slab in our DFT code, with a search for lower electronic states, 2 runs (108 to 115 atoms): 45 to 80 s each on 16 vCPUs (AMD EPYC).", "RPBE single point on a slab in our DFT code, with a search for lower electronic states, 2 runs (108 to 115 atoms): 34 to 58 s each on 16 vCPUs (AMD EPYC).", "searches for saddles and their ends with a learned potential, and not DFT (115 atoms): 22 s on one shared H100.", "rev-vdW-DF2 force constants of an adsorbate by finite differences in our DFT code, 2 runs (115 atoms): 423 to 543 s each on 16 vCPUs (AMD EPYC)."]}